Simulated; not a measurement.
{"formula": "MnNiPtAl", "space_group": "I-4m2", "property": "magnetic ground state among collinear orders", "method": {"name": "r²SCAN", "program": "dft", "known_error": "On metals of V to Ni other than oxides and halides in our tests, it told rightly whether a magnet has a net moment or is an antiferromagnet in 82 of 96, made strong magnets' net moments 14% too large on average, and gave moments to 13 of 22 that have no magnetic order. Its competing phases and elements may have used any of our builds. Put on one zero, their energies agreed within 0.13 meV per atom in nine of ten, but about one magnetic run in fifty ended in another state."}, "notes": ["The moments are spins alone, and a site's is that within a sphere whose radius is about 0.4 of its atom's shortest bond.", "The values with spin–orbit coupling rest on a further run, with no atom moved and the spins started along c. All the others leave it out.", "The polarisation is averaged over about 0.1 eV.", "Moments that are too large can reverse the polarisation's sign, as they do in iron.", "In our tests r²SCAN made most magnetic metals' net moments too large, a few by over half. A weak moment can be several times too large, and even a large one may not be real."], "caution": "Some of these results are doubtful; see the notes after them.", "values": {"magnetic_order": "ferromagnetic", "kind_of_order_is_decided_in_this_method": true, "net_moment_μB_per_formula_unit": 4.61, "magnetisation_T": 1.0, "site_moments_μB": {"Mn": 3.8, "Ni": 0.63, "Pt": 0.25, "Al": -0.04}, "spin_polarisation_at_fermi_level_percent": 13, "with_spin_orbit": {"sizes_of_spin_moments_μB": {"Mn": 3.79, "Ni": 0.63, "Pt": 0.24}, "net_spin_moment_μB_per_formula_unit": 4.59}, "without_it_on_the_same_k_points": {"sizes_of_spin_moments_μB": {"Mn": 3.8, "Ni": 0.63, "Pt": 0.25}, "net_spin_moment_μB_per_formula_unit": 4.6}, "list_of_orders": [{"order": "parallel spins", "energy_meV_per_magnetic_atom": 0}, {"order": "spins opposed in none of the Mn–Mn pairs at 3.96 Å, half at 4.41 Å and all at 6.81 Å", "energy_meV_per_magnetic_atom": 25}, {"order": "spins opposed in 1/4 of the Mn–Mn pairs at 3.96 Å, 1/4 at 4.41 Å and half at 6.81 Å", "energy_meV_per_magnetic_atom": 51}, {"order": "spins opposed in half of the Mn–Mn pairs at 3.96 Å, half at 4.41 Å and all at 6.81 Å", "energy_meV_per_magnetic_atom": 66}, {"order": "spins opposed in all of the Mn–Mn pairs at 3.96 Å, half at 4.41 Å and none at 6.81 Å", "energy_meV_per_magnetic_atom": 71}]}, "structure": {"cell": {"a": 3.977, "c": 6.768}, "sites": [["Mn", "2a", 0, 0, 0], ["Ni", "2c", 0, 0.5, 0.25], ["Pt", "2d", 0, 0.5, 0.75], ["Al", "2b", 0, 0, 0.5]], "relaxed_in": "r²SCAN", "starting_structure": "a calculated one from the Alexandria database"}, "ground_state": {"method": "r²SCAN", "program": "dft", "energy_above_hull_meV_per_atom": 6}, "notes_on_the_results": {"notes": ["By their coarse meshes of k-points, the list's energies can be several meV off.", "This is the lowest state found from nine collinear starts. The list's distances and energies, per Mn or Ni atom, are from rougher runs with fewer k-points, on the structure relaxed from parallel spins. With the two compared states relaxed and with the full k-points, the best other state of short period (spins opposed in half of the pairs at 3.96 Å, half at 4.41 Å and all at 6.81 Å) lies 64 meV per Mn or Ni atom higher. An order that turns over less often, as with two layers up and two down, or unevenly, as with one spin in four, lies closer to parallel spins, at +28 meV per Mn or Ni atom with the full k-points, but isn't counted as the best other state. At least one more order whose period is longer than the shortest in its direction lies closer too, and isn't counted either. The list leaves out further states, from +72 up."]}}